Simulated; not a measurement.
{"formula": "Bi2Ta3Se6", "space_group": "P6_3/mcm", "property": "optical response and colour of a metal", "method": {"name": "r²SCAN+rVV10", "program": "dft", "known_error": "In our tests on 21 metals, its reflectance near 633 nm missed the measured one by 4 percentage points in the median, but by 19 to 28 in copper, TiN and AuAl₂, and in an earlier test by 38 in VN."}, "notes": ["The spectrum is that of independent particles, without local fields or spin–orbit coupling. The free electrons' damping isn't calculated, but taken as 0.1 eV. The transitions between bands are smeared by 0.1 eV, and their lifetimes, which would smooth peaks and dips, are left out.", "A reflectance is a flat surface's at normal incidence, and the colour is that of its mirror reflection in daylight. They and ε are means over polarisations. The film is free-standing and has that mean ε, and the sunlight is AM1.5G. The sphere is far smaller than the wavelength, and a value for a range is a mean over photon energy. The dip is the lowest clear local minimum from 390 to 750 nm, and its place is only rough.", "The lowest plasmon is taken as the first energy at which ε₁ rises through zero with an ε₂ under 2, or under 5 if that zero is sharp. The strongest peak of energy loss can lie far higher. Over 8 eV ε₁ often grazes zero, so the plasmon can be many eV wide, and another zero could have counted. Its energy hasn't been tested against measurement."], "structure": {"cell": {"a": 5.922, "c": 18.197}, "sites": [["Bi", "4d", "1/3", "2/3", 0], ["Ta", "6g", 0.3235, 0, 0.25], ["Se", "4e", 0, 0, 0.1552], ["Se", "8h", "1/3", "2/3", 0.1606]], "relaxed_in": "r²SCAN+rVV10", "starting_structure": "a guess, made by putting other elements into another crystal's structure, and relaxing or resizing it with learned potentials"}, "values": {"unscreened_plasma_energy_of_free_electrons_eV": 2.36, "polarisation_of_plasmon_and_onset": "none, as they are those of the mean ε", "lowest_plasmon_eV": 19.6, "interband_onset_eV": null, "reflectance_percent": {"450 nm": 36, "550 nm": 36, "633 nm": 36, "650 nm": 37}, "permittivity_at_633_nm": {"ε1": 7.0, "ε2": 10}, "dip_in_reflectance": {"wavelength_nm": 480, "reflectance_percent": 34}, "interband_ε2": {"0.5 eV": 7.2, "0.75 eV": 6.8, "1 eV": 12, "1.25 eV": 10, "1.5 eV": 13, "2 eV": 9.8, "3 eV": 11, "5 eV": 10}, "colour_CIELAB": {"L*": 66, "a*": 0, "b*": 0, "C*": 0}, "sunlight_absorbed_by_an_opaque_piece_percent": 61, "daylight_through_a_10_nm_film_percent": 40, "width_of_hyperbolic_range_eV": 0.0, "absorption_of_a_small_sphere_in_water_um2_per_um3": {"400 to 700 nm": 12, "700 to 1350 nm": 5.1}, "mean_interband_ε2_from_800_to_2500_nm": 9.7}, "ground_state": {"method": "r²SCAN+rVV10", "program": "dft", "energy_above_hull_meV_per_atom": 25, "magnetic_order": "none"}, "notes_on_the_results": {"notes": ["The free electrons' plasma energy is 2.36 eV (2.4 across c and 2.3 along c). The mean ε₁ first rises through zero at 0.56 eV, but with an ε₂ of 9.7 that is too damped to count as a plasmon. The lowest zero that is sharp, or has little loss, is the plasmon at 19.60 eV. By axis, the lowest plasmons are: none under 8 eV (a zero at 0.54 eV is too damped) across c and 0.59 eV along c.", "Up to 8 eV, the mean ε₂ of the transitions between bands has local peaks of 14 at 1.6 eV, 11 at 3.6 eV and 11 at 4.8 eV. It is already over 1 at 0.3 eV, the lowest energy that is looked at, so no onset is given. A clear window, in which it stays under 1 just above the plasmon, is looked for only where the plasmon lies under 5 eV.", "Between 0.5 and 5 eV, a small sphere of it in water absorbs with its most prominent peak at 4.08 eV, where its cross-section for each volume is 40 μm² per μm³ and ε is 0.77 + 6.1i for the polarisation that absorbs most. The sphere's plasmon needs ε₁ near −3.5 and a small ε₂.", "From 5.62 eV to 5.71 eV, ε₁ is negative for one polarisation and positive for another, and that is the widest of several such stretches. But to count as hyperbolic it has to be larger in size than ε₂ in both, and no such range is 0.05 eV wide. Within that stretch it comes nearest at 5.68 eV, where ε is −0.07 + 7.8i across c and 0.75 + 12i along c."]}, "run_times": {"this_property": ["r²SCAN+rVV10 single point with independent-particle optics (22 atoms, 192 k-points, 348 bands, k·p interpolation between the k-points): 98 s on 16 vCPUs (Intel Xeon)."]}}